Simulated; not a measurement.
{"formula": "Sm5Tl3", "space_group": "I4/mcm", "property": "surface energy and work function", "of": {"face": "(1 0 1)", "termination": "Sm, with Tl at 0.42 Å beneath it as cut"}, "method": {"name": "r²SCAN on a slab", "program": "our DFT code"}, "notes": ["The cut breaks 18.6 Sm–Tl (3.21 to 3.59 Å), 15.1 Sm–Sm (3.12 to 3.98 Å) and 1.2 Tl–Tl (3.12 Å) bonds per nm², for the two new faces together.", "The slab is bare and stoichiometric. A learned potential (PET-OMat) chose its cut and starting positions, from which r²SCAN relaxed it.", "The values leave out spin–orbit coupling.", "The remaining notes are on the crystal's structure and ground state.", "Sm is calculated as trivalent, with its 4f electrons held in the core, so their moment and levels are left out. Its PAW file is pslibrary's, regenerated with an added f projector that was set by agreement with VASP.", "The ground state's values with spin–orbit coupling are our DFT code's without it, plus the changes that VASP finds in r²SCAN, since our DFT code can't add it with our PAW files that hold 4f electrons in the core."], "caution": "Some of these results are doubtful; see the notes after them.", "structure": {"cell": {"a": 12.39, "c": 6.23}, "sites": [["Sm", "4b", 0, 0.5, 0.25], ["Sm", "16k", 0.0851, 0.217, 0], ["Tl", "4a", 0, 0, 0.25], ["Tl", "8h", 0.1599, 0.6599, 0]], "relaxed_in": "r²SCAN", "starting_structure": "a calculated one from the Materials Project", "slab": {"atoms": 32, "thickness_A": 11.1, "surface_cell": {"a": 9.3, "b": 9.3, "gamma": 83.6}}}, "values": {"surface_energy_J_per_m2": null, "work_function_eV": null}, "ground_state": {"method": "r²SCAN", "program": "our DFT code", "energy_above_hull_meV_per_atom": 0, "magnetic_order_without_4f_moments": "ferromagnetic", "kind_of_order_is_decided_in_this_method": false}, "notes_on_the_results": {"notes": ["More than 3.5 Å below the face, neighbouring atoms move 0.6 Å against each other as the slab relaxes, so it may no longer be a piece of this crystal. So its figures are unreliable, and none is given as a value.", "The remaining notes are on the crystal's structure and ground state.", "Learned potentials relaxed some other structures of this formula and put them higher, and DFT didn't calculate them, so one may still be lower.", "The magnetic order is undecided, since the lowest states are too close to rank with confidence. DFT often gives a metal weak moments, outside its 4f shells, that the real one lacks, so this one's may not be real. In the real crystal, ordered 4f spins can induce such weak moments, and set their order."], "on_the_method": {"known_error": "None applies, since it gives no value."}}, "run_times": {"this_property": ["The learned potential PET-OMat, first guess at the structure, which DFT may not use (16 atoms): 8 s on 4 vCPUs (AMD EPYC).", "The learned potential PET-OMat, screening and relaxations of candidate slabs, 3 runs (at most 96 atoms): from 63 s (1 face) to 6.0 min (12 faces) on 16 vCPUs, summing to 8.8 min.", "Our DFT code, r²SCAN relaxation in a fixed cell, 4 runs (spin-polarised, cell with vacuum): from 2.6 min (32 atoms, 18 k-points, 5 steps) to 19 min (64 atoms, 18 k-points, 6 steps) on 16 vCPUs (AMD EPYC), summing to 49 min.", "Our DFT code, r²SCAN single point, 7 runs (spin-polarised): from 2.8 min (16 atoms, 432 k-points) to 9.8 min (32 atoms, 81 k-points, cell with vacuum) on 16 vCPUs (AMD EPYC), summing to 37 min.", "Our DFT code, r²SCAN single point, with its SCF unconverged, 2 runs (64 atoms, 36 k-points, spin-polarised, cell with vacuum): 75 min to 2.8 h each on 32 vCPUs (AMD EPYC).", "Our DFT code, r²SCAN single point, out of memory (64 atoms, 36 k-points, spin-polarised, cell with vacuum): 5 s on 32 vCPUs (AMD EPYC).", "Together these used 156 vCPU-hours.", "These runs were for 4 cuts of its faces together."]}}